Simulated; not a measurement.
{"formula": "CaAg11Zn", "space_group": "C2/m", "property": "plasma frequency and Fermi velocity", "method": {"name": "r²SCAN", "program": "The DFT code and BoltzTraP2 26.3.1", "known_error": "In our tests on 28 metals, its plasma frequencies missed the measured ones by 13% in the median and were mostly too high, most of all in the magnets Fe and FeSn, at 1.7 and 2.6 times the measured."}, "notes": ["BoltzTraP2 interpolated the bands from 5392 irreducible k-points. The sums over the Fermi surface are at 300 K, without spin–orbit coupling. The plasma frequency is Drude's, unscreened. All electrons are taken to have one mean free path λ, which isn't calculated. Correlations that make electrons heavier are left out."], "structure": {"cell": {"a": 5.402, "b": 13.406, "c": 7.116, "beta": 110.1}, "sites": [["Ca", "2a", 0, 0, 0], ["Ag", "2c", 0, 0, 0.5], ["Ag", "4e", 0.25, 0.25, 0], ["Ag", "8j", 0.0968, 0.3932, 0.2212], ["Ag", "8j", 0.1655, 0.1757, 0.3533], ["Zn", "2d", 0, 0.5, 0.5]], "relaxed_in": "r²SCAN", "starting_structure": "a calculated one from the Alexandria database"}, "values": {"plasma_frequency_eV": 6.1, "rms_fermi_velocity_1e5_m_per_s": 9.51, "resistivity_times_mean_free_path_1e-16_ohm_m2": 13.3, "lowest_plasma_frequency_eV": 5.5, "highest_plasma_frequency_eV": 6.49, "resistivity_times_mean_free_path_along_best_axis_1e-16_ohm_m2": 12.3, "resistivity_times_mean_free_path_along_worst_axis_1e-16_ohm_m2": 15.2}, "ground_state": {"method": "r²SCAN", "program": "dft", "energy_above_hull_meV_per_atom": 19, "magnetic_order": "none"}, "notes_on_the_results": {"notes": ["The plasma frequency is 6.49 eV along b, 6.27 at 8° from c and 5.50 at 8° from the normal to the bc plane, with a root mean square of 6.10. On their own k-mesh, these sums have 0.29 states per eV and atom at the Fermi level.", "The resistivity times λ is 12.3 × 10⁻¹⁶ Ω m² along b, 12.7 at 19° from c and 15.2 at 19° from the normal to the bc plane, with a harmonic mean of 13.3."]}, "run_times": {"this_property": ["r²SCAN single point with band energies, 20 runs (13 atoms, 240 k-points): from 21 s (bands at 114 k-points) to 48 s (bands at 599 k-points) on 16 vCPUs (AMD EPYC), summing to 11 min.", "BoltzTraP2, band interpolation and Boltzmann transport, 4 runs (13 atoms): from 9 s (6 bands, 114 irreducible k-points) to 22 s (7 bands, 1,845 irreducible k-points) on 4 vCPUs (Intel Xeon), summing to 54 s.", "BoltzTraP2, band interpolation and Boltzmann transport (13 atoms, 7 bands, 5,392 irreducible k-points): 78 s on 32 vCPUs (AMD EPYC).", "Together these used 3.7 vCPU-hours."]}}